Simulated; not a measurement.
{"formula": "Cr4Rh7Pt", "space_group": "P-1", "property": "Bader charges", "method": {"name": "r²SCAN, with Bader's analysis of the density", "program": "our DFT code", "known_error": "In our tests on over 100 crystals, our DFT code's and VASP's mean charges of an element differed by 0.01 e in the median, and by about 0.3 e at most, in perchlorates, where our DFT code's match a calculation with all the electrons."}, "notes": ["Sites are numbered by element in the order of the structure's list, and are given only where an element's atoms differ by 0.05 e or more.", "A Bader charge is not an oxidation state: in a salt it's usually smaller, and in an alloy it also counts how the atoms share the space.", "Our own script averages the atoms' charges, and gives any maximum of the density on a bond between two like atoms of a non-metal or metalloid to those atoms.", "Electrons between the atoms, as in an electride, count as an atom's unless the density has a maximum there.", "The values leave out spin–orbit coupling.", "The remaining notes are on the crystal's structure and ground state.", "r²SCAN puts the magnetic metals Cr, Fe and Co too low in energy beside many of their compounds, so one that has been made can seem unstable, most of all where that element is among its competing phases.", "r²SCAN can give a metal moments that are too large, or that the real one lacks, and can choose the wrong order.", "r²SCAN's large moments on Cr made several metals' volumes over 5% too large in our tests."], "values": {"mean_charges_e": {"Cr": 0.86, "Rh": -0.41, "Pt": -0.54}, "charges_of_unlike_sites_e": {"Rh1": -0.31, "Rh2": -0.52, "Rh3": -0.51, "Rh4": -0.26}, "mean_basin_volumes_Å3": {"Cr": 10.3, "Rh": 15.3, "Pt": 16.5}}, "structure": {"cell": {"a": 4.682, "b": 5.356, "c": 7.097, "alpha": 79.04, "beta": 71.04, "gamma": 89.83}, "sites": [["Cr", "2i", 0.1715, 0.9193, 0.3334], ["Cr", "2i", 0.3327, 0.3366, 0.6653], ["Rh", "1a", 0, 0, 0], ["Rh", "2i", 0.1656, 0.4126, 0.3409], ["Rh", "2i", 0.3338, 0.8383, 0.6593], ["Rh", "2i", 0.5007, 0.2477, 0.9968], ["Pt", "1c", 0, 0.5, 0]], "relaxed_in": "r²SCAN", "starting_structure": "a calculated one from the Alexandria database"}, "ground_state": {"method": "r²SCAN", "program": "our DFT code", "energy_above_hull_meV_per_atom": 83, "magnetic_order": "antiferromagnetic"}, "run_times": {"this_property": ["Our DFT code, r²SCAN single point with Bader charges (12 atoms, 540 k-points, spin-polarised): 4.8 min on 16 vCPUs (Intel Xeon)."]}}